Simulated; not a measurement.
{"formula": "Rb2KCrF6", "space_group": "I4/m", "property": "orbital make-up of the electronic states", "method": {"name": "r²SCAN+U (U = 1 eV on Cr), with Löwdin's projections of the states", "program": "our DFT code", "known_error": "In our tests on eleven compounds of Cr to Ni, VASP's U, which acts on other orbitals than our DFT code's, gave the d states 1 to 9 points more of the valence edge, in one made the lowest empty state another band's, and moved the d states' centre up by up to 0.4 eV and the anion's p down by up to 0.6 in the five where those were compared, while another choice of orbitals often changes a share by 10 to 60% of itself."}, "notes": ["Our DFT code projects the states on free atoms' orbitals, made orthogonal by Löwdin's method, and our own script averages over energy, so counts and shares are approximate.", "A shell's centre is the mean energy of the middle 80% of its filled states, over all its element's atoms, and its marks are the means around their 10% and 90% points. Its count includes its share of the bonds, so a formally empty shell has one too.", "What a shell has below the lowest energy that is counted, as in the 2s bands of N, O and F, is left out, so its count can be short.", "Energies are from the valence-band top, and states are counted down to −12 eV, or −17 for Rb 4p and K 3p. A shell may have gaps between its marks, so its centre is a mean and needn't be a level. Weight in a distant band can pull a mark far out, and the centre too.", "The U lowers the filled states of the shell that it acts on and raises the empty ones, so these figures depend on its size.", "The shares of the highest filled and the lowest empty state are means over any states that are degenerate with them. Those within 0.3 eV can differ, since a flatter band nearby can outweigh that state.", "The rest of the states lies in shells that aren't named, such as most elements' outer s, or in no orbital, as between the atoms. Most metals' empty p shells aren't projected on, so their neighbours' counts and shares take in part of that weight.", "These states are calculated without spin–orbit coupling, which would split Rb 4p.", "The remaining notes are on the crystal's structure and ground state.", "In our tests on five chlorides and bromides, the gap in r²SCAN with a U was up to 1.5 eV too narrow. We have tested no fluoride, whose gap may be several eV too narrow.", "r²SCAN+U can choose the wrong magnetic order, or give one to a crystal that really has none."], "caution": "The crystal's structure or ground state is in some doubt; see the notes after the results.", "structure": {"cell": {"a": 13.723, "c": 8.883}, "sites": [["Rb", "4d", 0, 0.5, 0.25], ["Rb", "16i", 0.1062, 0.2124, 0.2255], ["K", "2a", 0, 0, 0], ["K", "8h", 0.237, 0.4129, 0], ["Cr", "2b", 0, 0, 0.5], ["Cr", "8h", 0.0951, 0.6962, 0], ["F", "4e", 0, 0, 0.2846], ["F", "8h", 0.0386, 0.3463, 0], ["F", "8h", 0.0522, 0.8284, 0], ["F", "8h", 0.1375, 0.5648, 0], ["F", "8h", 0.228, 0.7413, 0], ["F", "8h", 0.3743, 0.5624, 0], ["F", "16i", 0.0958, 0.6991, 0.2169]], "relaxed_in": "r²SCAN+U (U = 1 eV on Cr)", "starting_structure": "a calculated one from the Materials Project"}, "values": {"filled_shells": {"Rb 4p": {"electrons_per_atom": 6.0, "centre_eV": -9.25, "lower_mark_eV": -9.4, "upper_mark_eV": -9.0}, "K 3p": {"electrons_per_atom": 6.0, "centre_eV": -11.73, "lower_mark_eV": -11.9, "upper_mark_eV": -11.3}, "Cr 3d": {"electrons_per_atom": 3.9, "centre_eV": -2.06, "lower_mark_eV": -4.6, "upper_mark_eV": -0.1}, "F 2p": {"electrons_per_atom": 5.7, "centre_eV": -3.44, "lower_mark_eV": -4.6, "upper_mark_eV": -2.5}}, "shares_within_0.3_eV_of_the_valence_band_top_percent": {"Cr 3d": 69, "F 2p": 27, "the rest": 4}, "shares_within_0.3_eV_of_the_conduction_band_bottom_percent": {"Cr 3d": 74, "F 2p": 19, "the rest": 7}, "shares_of_the_highest_filled_state_percent": {"Cr 3d": 69, "F 2p": 27, "the rest": 4}, "shares_of_the_lowest_empty_state_percent": {"Cr 3d": 74, "F 2p": 17, "the rest": 9}, "other_spins_edge_below_the_valence_band_top_eV": 2.34, "other_spins_edge_above_the_conduction_band_bottom_eV": 0.86, "top_and_bottom_have_opposite_spins": false}, "ground_state": {"method": "r²SCAN+U", "program": "our DFT code", "energy_above_hull_meV_per_atom": 0, "magnetic_order": "ferromagnetic", "kind_of_order_is_decided_in_this_method": false}, "notes_on_the_results": {"notes": ["The highest energy at which Rb 4p holds most of the states is −8.84 eV, and the next band begins 3.70 eV above that. The highest energy at which K 3p holds most of the states is −11.29 eV, and the next band begins 1.75 eV above that.", "The remaining notes are on the crystal's structure and ground state.", "The magnetic order is undecided, since the lowest states are too close to rank with confidence.", "The gap depends on the order: in r²SCAN+U and on the same k-points, another state, with opposed spins and no net moment, has a gap that is 0.07 eV wider."]}, "run_times": {"this_property": ["Our DFT code, r²SCAN+U single point with density of states (50 atoms, 4×4×4 k-mesh, 8×8×8 k-mesh for the density of states, spin-polarised): 15 min on 16 vCPUs (Intel Xeon)."]}}